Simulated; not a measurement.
{"formula": "Sr4PdTi3O12", "space_group": "P-1", "property": "electric field gradients and quadrupole couplings", "method": {"name": "r²SCAN", "program": "dft", "known_error": "In our tests on 74 crystals, 83 quadrupole couplings of various elements lay typically 10% from the measured ones, and within 25% four times in five, though small ones can be far off."}, "notes": ["The gradients are for atoms at rest. Vzz is the tensor's principal value of largest size. A coupling is the size of eQVzz/h, for the isotope's tabulated quadrupole moment Q (Stone, IAEA, INDC(NDS)-0833, 2021). A site's number counts its element's sites in the structure's order.", "The remaining notes are on the crystal's structure and ground state.", "In our tests on compounds of Rh, Ir, Pd, Pt or Au with oxygen or a halogen, the gap in r²SCAN was typically 30 to 50% narrower than HSE06's, which may itself be too wide."], "values": {"sites": {"Sr1": {"Vzz_1e21_V_per_m2": 1.99, "asymmetry": 0.8, "isotope": "87Sr", "quadrupole_coupling_size_MHz": 14.7, "highest_NQR_line_MHz": 2.32}, "Sr2": {"Vzz_1e21_V_per_m2": 2.0, "asymmetry": 0.79, "isotope": "87Sr", "quadrupole_coupling_size_MHz": 14.8, "highest_NQR_line_MHz": 2.33}, "Pd": {"Vzz_1e21_V_per_m2": null}, "Ti1": {"Vzz_1e21_V_per_m2": 2.57, "asymmetry": 0.0, "Vzz_axis": "along c (towards a neighbouring O)", "isotope": "49Ti", "quadrupole_coupling_size_MHz": 15.3, "highest_NQR_line_MHz": 3.29}, "Ti2": {"Vzz_1e21_V_per_m2": -1.94, "asymmetry": 0.0, "Vzz_axis": "along c (towards a neighbouring O)", "isotope": "49Ti", "quadrupole_coupling_size_MHz": 11.6, "highest_NQR_line_MHz": 2.48}, "Ti3": {"Vzz_1e21_V_per_m2": 0.29, "asymmetry": 0.01, "Vzz_axis": "towards a neighbouring O", "isotope": "49Ti", "quadrupole_coupling_size_MHz": 1.75, "highest_NQR_line_MHz": 0.376}, "O1": {"Vzz_1e21_V_per_m2": 12.1, "asymmetry": 0.0, "isotope": "17O", "quadrupole_coupling_size_MHz": 7.47, "highest_NQR_line_MHz": 2.24}, "O2": {"Vzz_1e21_V_per_m2": 12.3, "asymmetry": 0.01, "isotope": "17O", "quadrupole_coupling_size_MHz": 7.6, "highest_NQR_line_MHz": 2.28}, "O3": {"Vzz_1e21_V_per_m2": 1.69, "asymmetry": 0.05, "isotope": "17O", "quadrupole_coupling_size_MHz": 1.05, "highest_NQR_line_MHz": 0.314}, "O4": {"Vzz_1e21_V_per_m2": 1.69, "asymmetry": 0.06, "isotope": "17O", "quadrupole_coupling_size_MHz": 1.05, "highest_NQR_line_MHz": 0.314}, "O5": {"Vzz_1e21_V_per_m2": 12.3, "asymmetry": 0.01, "isotope": "17O", "quadrupole_coupling_size_MHz": 7.6, "highest_NQR_line_MHz": 2.28}, "O6": {"Vzz_1e21_V_per_m2": 1.79, "asymmetry": 0.0, "isotope": "17O", "quadrupole_coupling_size_MHz": 1.11, "highest_NQR_line_MHz": 0.333}}}, "structure": {"cell": {"a": 5.515, "b": 5.515, "c": 7.85, "alpha": 90, "beta": 90.06, "gamma": 90}, "sites": [["Sr", "2i", 0.0004, 0.4999, 0.7481], ["Sr", "2i", 0.4995, 0.9997, 0.2519], ["Pd", "1a", 0, 0, 0], ["Ti", "1b", 0, 0, 0.5], ["Ti", "1e", 0.5, 0.5, 0], ["Ti", "1h", 0.5, 0.5, 0.5], ["O", "2i", -0.0001, 0.9955, 0.2528], ["O", "2i", 0.2205, 0.2853, 0.002], ["O", "2i", 0.2339, 0.7337, 0.5018], ["O", "2i", 0.2663, 0.2339, 0.4982], ["O", "2i", 0.2853, 0.7795, 0.9979], ["O", "2i", 0.5, 0.4963, 0.7497]], "relaxed_in": "r²SCAN", "starting_structure": "a guess, made by putting other elements into another crystal's structure, and relaxing or resizing it with learned potentials"}, "ground_state": {"method": "r²SCAN", "program": "dft", "energy_above_hull_meV_per_atom": 0, "magnetic_order": "none"}, "notes_on_the_results": {"notes": ["In 10²¹ V/m², Vzz comes out as +0.4 (asymmetry 0.01) at Pd. That isn't given as a value, since it's what is left of large parts that cancel, on which our codes have disagreed.", "The remaining notes are on the crystal's structure and ground state.", "The crystal's structure is within 0.1 Å of space group P4/m."]}, "run_times": {"this_property": ["r²SCAN single point with electric field gradients (20 atoms, 150 k-points): 14 s on 16 vCPUs (AMD EPYC)."]}}